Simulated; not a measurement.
{"formula": "HfCuAl5", "space_group": "P4/mmm", "property": "orbital make-up of the electronic states", "method": {"name": "r²SCAN, with Löwdin's projections of the states", "program": "our DFT code", "known_error": "In our tests on 61 crystals, our DFT code and VASP agreed within 0.05 eV on a centre and 1 point on a share nine times in ten, but another choice of orbitals often changes a share by 10 to 60% of itself, and typically moves a centre by 0.1 eV, or by 0.3 for an early metal's d and 0.7 for a metal's p."}, "notes": ["Our DFT code projects the states on free atoms' orbitals, made orthogonal by Löwdin's method, and our own script averages over energy, so counts and shares are approximate.", "A shell's centre is the mean energy of the middle 80% of its filled states, over all its element's atoms, and its marks are the means around their 10% and 90% points. Its count includes its share of the bonds, so a formally empty shell has one too.", "Energies are from the Fermi level, and states are counted down to −12 eV, or −17 for Hf 5d and Al 3p. A shell may have gaps between its marks, so its centre is a mean and needn't be a level. Weight in a distant band can pull a mark far out, and the centre too.", "Densities of states are of both spins, and are converged to about 5%, except beside narrow peaks and in dips. Those at the Fermi level are averaged over about 0.1 eV, so beside a steep edge they take in its tail.", "The rest of the states lies in shells that aren't named, such as most elements' outer s, or in no orbital, as between the atoms. Most metals' empty p shells aren't projected on, so their neighbours' counts and shares take in part of that weight.", "These states are calculated without spin–orbit coupling, which would split Hf 5d."], "values": {"filled_shells": {"Hf 5d": {"electrons_per_atom": 3.5, "centre_eV": -3.0, "lower_mark_eV": -6.4, "upper_mark_eV": -0.6}, "Cu 3d": {"electrons_per_atom": 9.7, "centre_eV": -4.91, "lower_mark_eV": -5.7, "upper_mark_eV": -3.8}, "Al 3p": {"electrons_per_atom": 2.2, "centre_eV": -4.23, "lower_mark_eV": -8.3, "upper_mark_eV": -1.1}}, "states_at_the_fermi_level_per_eV_per_atom": 0.45, "mean_states_per_eV_per_atom_in_ranges_from_the_fermi_level": {"−1.5 to 0 eV": 0.29, "−0.3 to 0 eV": 0.34, "0 to 0.3 eV": 0.51, "0 to 1.5 eV": 0.42}, "shares_at_the_fermi_level_percent": {"Al 3p": 41, "Hf 5d": 27, "Cu 3d": 4, "the rest": 28}, "states_at_the_fermi_level_per_eV_per_atom_of_its_element": {"Hf 5d": 0.85, "Cu 3d": 0.14, "Al 3p": 0.25}}, "structure": {"cell": {"a": 4.135, "c": 6.717}, "sites": [["Hf", "1a", 0, 0, 0], ["Cu", "1b", 0, 0, 0.5], ["Al", "1c", 0.5, 0.5, 0], ["Al", "4i", 0, 0.5, 0.2957]], "relaxed_in": "r²SCAN", "starting_structure": "a calculated one from the Alexandria database"}, "ground_state": {"method": "r²SCAN", "program": "our DFT code", "energy_above_hull_meV_per_atom": 90, "magnetic_order": "none"}, "notes_on_the_results": {"notes": ["Within 1.5 eV of the Fermi level the density of states, per eV and atom and averaged over about 0.1 eV, is highest (0.54) at +0.85 eV. It stays above half of that from −0.42 to +1.23 eV. Within 1.5 eV of the Fermi level it is lowest (0.19) at +1.30 eV."]}, "run_times": {"this_property": ["Our DFT code, r²SCAN single point with density of states (7 atoms, 486 k-points, 2,560-point k-mesh for the density of states): 34 s on 4 vCPUs (AMD EPYC)."]}}